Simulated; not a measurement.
{"formula": "Rb2KPb2F7", "space_group": "C2/m", "property": "Bader charges", "method": {"name": "r²SCAN, with Bader's analysis of the density", "program": "our DFT code", "known_error": "In our tests on over 100 crystals, our DFT code's and VASP's mean charges of an element differed by 0.01 e in the median, and by about 0.3 e at most, in perchlorates, where our DFT code's match a calculation with all the electrons."}, "notes": ["A Bader charge is not an oxidation state: in a salt it's usually smaller, and in an alloy it also counts how the atoms share the space.", "Our own script averages the atoms' charges, and gives any maximum of the density on a bond between two like atoms of a non-metal or metalloid to those atoms.", "The values leave out spin–orbit coupling.", "The remaining notes are on the crystal's structure and ground state.", "Without spin–orbit coupling, the gap in r²SCAN of a halide of Tl or Pb is typically about 10% too narrow.", "With spin–orbit coupling a gap in r²SCAN is usually too narrow, so it needn't be nearer the real one than the gap without."], "values": {"mean_charges_e": {"Rb": 0.9, "K": 0.91, "Pb": 1.55, "F": -0.83}, "mean_basin_volumes_Å3": {"Rb": 28.1, "K": 22.1, "Pb": 21.9, "F": 18.2}}, "structure": {"cell": {"a": 5.862, "b": 7.266, "c": 12.355, "beta": 102.22}, "sites": [["Rb", "4i", 0.1886, 0, 0.3769], ["K", "2a", 0, 0, 0], ["Pb", "4i", 0.404, 0, 0.8028], ["F", "2b", 0, 0.5, 0], ["F", "4i", 0.2814, 0, 0.6007], ["F", "8j", 0.0918, 0.1857, 0.8146]], "relaxed_in": "r²SCAN", "starting_structure": "a calculated one from the Alexandria database"}, "ground_state": {"method": "r²SCAN", "program": "our DFT code", "energy_above_hull_meV_per_atom": 68, "magnetic_order": "none"}, "notes_on_the_results": {"notes": ["The basins leave out 3% of the cell, where the density is under 0.001 electrons per bohr³."]}, "run_times": {"this_property": ["Our DFT code, r²SCAN single point with Bader charges (12 atoms, 147 k-points): 32 s on 4 vCPUs (Intel Xeon)."]}}